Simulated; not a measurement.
{"formula": "Pb9As4S15", "space_group": "R3m", "property": "Bader charges", "method": {"name": "r²SCAN+rVV10, with Bader's analysis of the density", "program": "our DFT code", "known_error": "In our tests on over 100 crystals, our DFT code's and VASP's mean charges of an element differed by 0.01 e in the median, and by about 0.3 e at most, in perchlorates, where our DFT code's match a calculation with all the electrons."}, "notes": ["Sites are numbered by element in the order of the structure's list, and are given only where an element's atoms differ by 0.05 e or more.", "A Bader charge is not an oxidation state: in a salt it's usually smaller, and in an alloy it also counts how the atoms share the space.", "Our own script averages the atoms' charges, and gives any maximum of the density on a bond between two like atoms of a non-metal or metalloid to those atoms.", "The values leave out spin–orbit coupling.", "The remaining notes are on the crystal's structure and ground state.", "Without spin–orbit coupling, the gap in r²SCAN+rVV10 of a compound of Pb, Bi or Po can be far wider than the real one, as it is in PbTe and Bi₂Te₃.", "With spin–orbit coupling a gap in r²SCAN+rVV10 is usually too narrow, so it needn't be nearer the real one than the gap without."], "caution": "The crystal's structure or ground state is in some doubt; see the notes after the results.", "values": {"mean_charges_e": {"Pb": 1.09, "As": 0.82, "S": -0.87}, "charges_of_unlike_sites_e": {"S1": -0.99, "S2": -0.84, "S3": -0.84, "S4": -0.84}, "mean_basin_volumes_Å3": {"Pb": 24.8, "As": 20.9, "S": 27.0}}, "structure": {"cell": {"a": 17.784, "c": 7.796}, "sites": [["Pb", "9b", 0.0866, 0.9134, 0], ["Pb", "18c", 0.1083, 0.4228, 0.1564], ["As", "3a", 0, 0, 0.5485], ["As", "9b", 0.1887, 0.8113, 0.7117], ["S", "9b", 0.1487, 0.8513, 0.2618], ["S", "9b", 0.2487, 0.7513, 0.8768], ["S", "9b", 0.2687, 0.7313, 0.3542], ["S", "18c", 0.0326, 0.42, 0.5]], "relaxed_in": "r²SCAN+rVV10", "starting_structure": "a measured one from the Crystallography Open Database"}, "ground_state": {"method": "r²SCAN+rVV10", "program": "our DFT code", "energy_above_hull_meV_per_atom": 3, "magnetic_order": "none"}, "notes_on_the_results": {"notes": ["The remaining notes are on the crystal's structure and ground state.", "The ground state's band edges weren't searched for again with spin–orbit coupling, so its gap with that may be too wide."]}, "run_times": {"this_property": ["Our DFT code, r²SCAN+rVV10 single point with Bader charges (28 atoms, 80 k-points): 32 s on 16 vCPUs (AMD EPYC)."]}}